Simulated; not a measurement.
{"material": "amorphous As₅₀Se₃₇Te₁₃", "family": "selector and phase-change alloys", "design": {"base": "As", "second": "Se", "second_percent": 37, "third": "Te", "third_percent": 13, "fourth": null, "fourth_percent": 0}, "nominal_atomic_percent": {"As": 50.0, "Se": 37.0, "Te": 13.0}, "method": "One cell of this glass, which learned potentials quenched from the melt and DFT then relaxed. One cell's values scatter about the glass's. The melts were cooled under a load, which was chosen to bring six trial glasses near their measured densities. So fast a quench leaves more disorder than a real glass has, and the composition may really crystallise or unmix. VASP then calculated the cells in r²SCAN+rVV10 at one k-point, without spin. A cell counts as relaxed if no force is over 0.15 eV/Å. A learned potential proposes how the ions follow a strain or a field, and directions in which it slides are pinned. That can leave one cell's modulus a fifth too high. The moduli are Voigt's averages, an upper bound. Neighbours are counted within 0.4 Å of the sum of their covalent radii but not across four-membered rings, and their means are over the atoms. The mean bond length averages each kind of bond's median. The formation energy is from the elements' crystals and molecules, whose runs had their own cutoff and k-meshes, with no correction. The electrons' responses are plain r²SCAN's. The spectrum is of independent electrons on a finer mesh, with the empty bands raised by HSE06's shift. Tauc's line is fitted where α is 100,000 to 400,000 per cm. The index is at 1550 nm, from that spectrum alone. The index leaves out the defects' absorption, below the Tauc gap or under 0.25 eV in r²SCAN. A nearly gapless cell's index can be a fifth from the others'.", "check_against_measurements": {"summary": "Against measurements on chalcogenide films and glasses, this method's mean error, and its root-mean-square error in a change, were: density 3% low and 4% (32 cases, and 1 with no value); Young's modulus 14% low and 20% (32 cases); index 7% high and 11% (18 cases); dielectric constant κ 4% high and 24% (8 cases, and 2 with no value); Tauc gap 22% low and 29% (27 cases). Over amorphous materials of all sorts, they were 1% high and 2% for 50 bond lengths, and 1% high and 13% for 53 coordination numbers. Between like materials the Tauc gap did no better than predicting no change. There were too few cases to judge dielectric constant κ. No formation energy or thermal conductivity was compared.", "properties": {"density": {"bar": "met", "least_change_taken_as_resolved": "10%"}, "Young's modulus": {"bar": "missed, with an error in a change of 20%, against a bar of 13% and 44% for predicting no change", "least_change_taken_as_resolved": "22%"}, "refractive index": {"bar": "missed, with an error in a change of 11%, against a bar of 3.5% and 22% for predicting no change", "least_change_taken_as_resolved": "13%"}, "mean bond length": {"bar": "missed, with an error in a change of 2.7% among films, against a bar of 2% and 22% for predicting no change", "least_change_taken_as_resolved": "4%"}, "mean coordination number": {"bar": "missed, with an error in a change of 13% (15% among films), against a bar of 10% and 69% for predicting no change", "least_change_taken_as_resolved": "17%"}}, "failed": {"Tauc gap, between like materials": "an error in a change of 29%, against a bar of 9% and 24% for predicting no change"}}, "atoms_in_the_cell": {"As": 50, "Se": 37, "Te": 13}, "density_g_per_cm3": 4.721, "youngs_modulus_gpa": 17.605, "mean_coordination": 2.5, "mean_bond_length_angstrom": 2.488, "formation_energy_ev_per_atom": 0.023, "static_dielectric_constant": 12.774, "refractive_index": 3.233, "tauc_gap_ev": 1.17, "bulk_modulus_gpa": 14.025, "shear_modulus_gpa": 6.82, "electronic_dielectric_constant": 9.529, "hse06_gap_between_levels_at_gamma_ev": 1.384, "failures": [], "structure_from_the_learned_potential": {"cubic_cell_side_angstrom": 14.257, "positions_angstrom": {"As": [[5.449, 7.771, 7.956], [0.415, 8.636, 11.899], [5.569, 0.093, 0.772], [0.254, 7.001, 1.637], [9.867, 10.411, 8.962], [4.984, 8.721, 0.827], [12.77, 1.666, 9.719], [3.485, 1.313, 8.335], [9.975, 13.943, 10.44], [2.704, 13.038, 5.603], [6.345, 0.393, 4.306], [11.485, 5.951, 2.931], [1.215, 7.254, 6.263], [11.883, 12.183, 10.593], [8.194, 3.278, 3.942], [7.318, 3.615, 11.58], [1.884, 0.566, 11.513], [8.356, 5.092, 8.621], [9.707, 11.658, 3.881], [13.425, 8.406, 3.394], [3.319, 2.791, 1.301], [11.433, 7.878, 7.201], [2.654, 5.53, 7.367], [4.618, 5.492, 13.42], [4.369, 8.795, 12.634], [9.846, 14.178, 4.101], [11.061, 11.66, 7.147], [14.233, 2.193, 11.625], [14.153, 2.932, 8.079], [1.086, 2.563, 2.5], [10.161, 14.049, 14.246], [1.634, 9.014, 1.193], [1.236, 0.744, 6.064], [4.683, 11.085, 8.894], [12.97, 12.727, 8.39], [1.705, 5.77, 3.203], [2.869, 7.63, 4.422], [12.935, 13.642, 12.278], [5.389, 11.869, 0.891], [3.264, 14.055, 3.408], [11.488, 3.746, 10.231], [8.508, 9.015, 1.953], [11.974, 7.846, 0.167], [8.035, 0.171, 2.416], [11.393, 7.14, 11.023], [11.734, 2.942, 1.012], [9.456, 2.899, 9.087], [12.346, 4.635, 8.055], [1.032, 0.058, 2.288], [5.215, 3.554, 10.213]], "Se": [[4.566, 6.391, 1.406], [8.226, 0.243, 5.903], [10.373, 6.081, 0.821], [11.594, 3.584, 3.358], [3.284, 0.671, 0.163], [8.805, 11.41, 1.649], [5.882, 2.724, 4.314], [10.66, 8.852, 12.617], [9.167, 8.561, 7.595], [8.351, 2.403, 1.704], [0.896, 12.84, 12.522], [13.446, 6.485, 12.092], [12.51, 8.49, 9.31], [5.987, 9.275, 9.826], [3.601, 6.843, 9.148], [1.802, 14.09, 9.235], [6.9, 0.435, 13.133], [5.132, 1.143, 10.095], [6.483, 4.038, 13.779], [2.293, 7.459, 12.768], [2.554, 2.32, 4.924], [11.919, 0.581, 1.451], [0.862, 10.156, 3.185], [0.129, 5.446, 5.064], [6.253, 4.009, 8.071], [7.879, 5.846, 10.843], [14.011, 3.383, 0.504], [4.566, 13.865, 6.902], [14.237, 9.934, 13.9], [9.768, 6.587, 4.508], [11.676, 9.396, 2.065], [3.768, 11.741, 2.621], [10.424, 1.248, 12.286], [7.216, 8.63, 14.212], [2.661, 4.089, 13.623], [12.146, 9.839, 5.966], [11.609, 12.196, 13.703]], "Te": [[4.065, 11.419, 12.84], [7.653, 5.786, 3.352], [13.711, 14.085, 4.391], [7.379, 11.465, 5.135], [7.814, 12.652, 11.373], [7.993, 12.191, 8.538], [2.266, 10.436, 9.951], [1.4, 3.804, 10.059], [6.642, 9.084, 3.907], [4.328, 9.814, 6.601], [10.752, 2.946, 6.787], [0.453, 10.697, 7.909], [4.499, 5.833, 5.489]]}}, "structure_relaxed_by_dft": {"cubic_cell_side_angstrom": 14.308, "positions_angstrom": {"As": [[5.66, 8.304, 7.983], [0.475, 8.623, 12.039], [5.672, 14.122, 0.238], [0.322, 6.812, 1.831], [9.531, 11.219, 8.74], [5.182, 8.387, 0.704], [13.202, 1.894, 9.876], [3.227, 1.592, 7.889], [9.797, 14.063, 10.718], [2.45, 12.912, 5.422], [6.699, 0.133, 4.874], [11.517, 6.102, 3.351], [1.656, 7.789, 6.219], [11.804, 12.464, 10.653], [8.177, 3.174, 4.339], [7.203, 3.263, 11.496], [2.153, 0.575, 11.269], [8.871, 5.323, 9.272], [10.248, 11.802, 3.366], [13.682, 8.367, 3.561], [3.129, 2.258, 1.345], [11.063, 8.097, 7.745], [2.843, 6.054, 7.611], [4.397, 5.008, 13.433], [4.446, 8.653, 12.613], [10.164, 0.02, 3.636], [10.975, 11.95, 6.83], [0.498, 2.415, 11.7], [0.151, 3.16, 8.138], [0.776, 1.807, 2.218], [10.136, 13.967, 14.238], [1.809, 8.728, 1.191], [0.63, 0.256, 5.771], [4.151, 11.452, 8.641], [12.714, 13.083, 8.364], [1.823, 5.632, 3.455], [3.238, 7.543, 4.3], [13.021, 13.985, 12.192], [5.48, 11.665, 0.682], [3.181, 13.809, 3.225], [11.992, 4.01, 10.463], [8.738, 9.015, 1.746], [12.18, 7.836, 0.365], [7.929, 0.149, 2.619], [11.396, 7.287, 11.28], [11.173, 3.333, 1.141], [9.909, 3.081, 9.491], [12.7, 4.91, 8.207], [1.013, 13.639, 2.007], [5.421, 3.759, 9.79]], "Se": [[4.696, 6.096, 1.281], [8.492, 0.226, 6.586], [10.463, 6.2, 1.181], [11.701, 3.728, 3.566], [3.308, 0.287, 14.218], [9.085, 11.437, 1.292], [5.957, 2.409, 4.99], [10.804, 8.929, 12.983], [8.866, 9.004, 8.092], [7.941, 2.456, 2.054], [0.895, 12.996, 12.144], [13.503, 6.52, 12.205], [12.316, 8.869, 9.668], [5.886, 10.125, 9.702], [4.01, 7.253, 9.358], [1.585, 0.161, 8.959], [6.279, 13.937, 12.165], [5.155, 1.398, 9.348], [6.016, 3.233, 13.573], [2.375, 7.306, 12.717], [1.428, 2.167, 4.575], [11.503, 0.787, 1.728], [1.25, 9.931, 3.216], [0.44, 5.749, 5.431], [6.966, 4.448, 8.053], [7.998, 5.542, 11.493], [13.084, 3.283, 14.227], [4.23, 14.092, 6.572], [0.156, 9.859, 14.099], [9.669, 6.681, 4.853], [11.948, 9.414, 2.219], [4.282, 11.695, 2.779], [10.38, 1.321, 12.477], [7.411, 8.4, 14.105], [2.348, 3.882, 14.043], [11.805, 9.788, 6.152], [11.994, 12.471, 13.807]], "Te": [[3.721, 11.13, 13.082], [7.664, 5.68, 3.702], [13.624, 13.206, 3.985], [8.164, 11.294, 4.959], [8.309, 12.382, 12.159], [7.424, 12.75, 8.136], [2.001, 10.356, 9.713], [1.747, 4.075, 10.05], [6.816, 9.324, 3.525], [4.259, 9.966, 6.407], [10.942, 3.258, 7.075], [0.022, 10.973, 7.891], [4.802, 5.974, 5.836]]}}, "run_times": ["melt and quench on a learned NEP in LAMMPS, and an anneal on PET-MAD-S 1.6, 6 runs (100 atoms): 748 to 843 s each on 4 vCPUs (Intel Xeon).", "r²SCAN+rVV10 relaxation in VASP, 6 runs (100 atoms): 609 to 1,824 s each on 16 vCPUs (AMD EPYC, Intel Xeon).", "r²SCAN response to a field in VASP, 4 runs (100 atoms): 1,416 to 2,612 s each on 16 vCPUs (AMD EPYC, Intel Xeon).", "r²SCAN+rVV10 force constants in VASP, 4 runs (100 atoms): 373 to 573 s each on 16 vCPUs (AMD EPYC, Intel Xeon).", "r²SCAN+rVV10 elastic constants in VASP, 6 runs (100 atoms): 935 to 1,528 s each on 16 vCPUs (AMD EPYC, Intel Xeon).", "HSE06 levels in VASP, 4 runs (100 atoms): 181 to 256 s each on 16 vCPUs (AMD EPYC).", "r²SCAN optical spectrum in VASP, 4 runs (100 atoms): 434 to 709 s each on 16 vCPUs (AMD EPYC, Intel Xeon)."]}